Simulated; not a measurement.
{"formula": "VFeNiIr", "space_group": "Pmmm", "property": "magnetic ground state among collinear orders", "method": {"name": "r²SCAN", "program": "dft", "known_error": "On metals of V to Ni other than oxides and halides in our tests, it told rightly whether a magnet has a net moment or is an antiferromagnet in 82 of 96, made strong magnets' net moments 14% too large on average, and gave moments to 13 of 22 that have no magnetic order. Its competing phases and elements may have used any of our builds. Put on one zero, their energies agreed within 0.13 meV per atom in nine of ten, but about one magnetic run in fifty ended in another state."}, "notes": ["The moments are spins alone, and a site's is that within a sphere whose radius is about 0.4 of its atom's shortest bond.", "The values with spin–orbit coupling rest on a further run, with no atom moved and the spins started along c. All the others leave it out.", "Moments that are too large can reverse the polarisation's sign, as they do in iron.", "r²SCAN puts the magnetic metals Cr, Fe and Co too low in energy beside many of their compounds, so one that has been made can seem unstable, most of all where that element is among its competing phases.", "In our tests r²SCAN made most magnetic metals' net moments too large, a few by over half. A weak moment can be several times too large, and even a large one may not be real."], "caution": "Some of these results are doubtful; see the notes after them.", "values": {"magnetic_order": "ferrimagnetic", "kind_of_order_is_decided_in_this_method": true, "net_moment_μB_per_formula_unit": 1.75, "magnetisation_T": 0.41, "site_moments_μB": {"V": -1.32, "Fe": 2.81, "Ni": 0.28, "Ir": 0.29}, "spin_polarisation_at_fermi_level_percent": -65, "with_spin_orbit": {"sizes_of_spin_moments_μB": {"V": 1.3, "Fe": 2.8, "Ni": 0.26, "Ir": 0.28}, "net_spin_moment_μB_per_formula_unit": 1.73}, "without_it_on_the_same_k_points": {"sizes_of_spin_moments_μB": {"V": 1.32, "Fe": 2.81, "Ni": 0.27, "Ir": 0.29}, "net_spin_moment_μB_per_formula_unit": 1.74}, "list_of_orders": [{"order": "the ground state's order (spins opposed in all of the Fe–V pairs at 2.61 Å, none of the V–V pairs at 3.65 Å, none of the Fe–Fe pairs at 3.65 Å and none at 3.72 Å)", "energy_meV_per_magnetic_atom": 0}, {"order": "spins opposed in all of the Fe–V pairs at 2.61 Å, half of the V–V pairs at 3.65 Å, half of the Fe–Fe pairs at 3.65 Å and none at 3.72 Å (0.7 μB on V)", "energy_meV_per_magnetic_atom": 96}, {"order": "spins opposed in half of the Fe–Fe pairs at 3.65 Å and all at 3.72 Å (no moment on V)", "energy_meV_per_magnetic_atom": 135}]}, "structure": {"cell": {"a": 3.649, "b": 3.658, "c": 3.72}, "sites": [["V", "1a", 0, 0, 0], ["Fe", "1d", 0.5, 0, 0.5], ["Ni", "1g", 0, 0.5, 0.5], ["Ir", "1f", 0.5, 0.5, 0]], "relaxed_in": "r²SCAN", "starting_structure": "a calculated one from the Alexandria database"}, "ground_state": {"method": "r²SCAN", "program": "dft", "energy_above_hull_meV_per_atom": 18}, "notes_on_the_results": {"notes": ["By their coarse meshes of k-points, the list's energies can be several meV off.", "The polarisation is averaged over about 0.1 eV, and is negative since it favours the minority spin.", "Spins are opposed in all of the Fe–V pairs at 2.61 Å and in none of the Fe–Fe pairs at 3.65 Å.", "This is the lowest state found from 11 collinear starts. The list's distances and energies, per V or Fe atom, are from rougher runs with fewer k-points, on the structure relaxed from parallel spins. Some spins of a parallel start turned over by themselves, so there is no relaxed parallel state to compare with. The list leaves out further states, from +173 up."]}}